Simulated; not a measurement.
{"formula": "MgHg2Te3", "space_group": "Cc", "property": "band gap", "method": {"name": "HSE06, without phonons or spin–orbit coupling, but for the values that name the coupling", "program": "dft", "known_error": "In our tests on 150 semiconductors to which it gave 1 to 4 eV, HSE06 missed the measured gap by 0.3 eV on average, and was up to about 1 eV too narrow in ionic ones."}, "notes": ["The change that spin–orbit coupling makes to the gap is from HSE06 made self-consistent with it.", "In our tests on 16 gaps under 4 eV, HSE06 with the coupling was 0.2 eV narrower than measured on average, and it can be 1 eV narrower in an ionic crystal.", "The remaining notes are on the crystal's structure and ground state.", "The ground state's two gaps alone don't show whether spin–orbit coupling has inverted the bands."], "values": {"band_gap_eV": 1.05, "gap_type": "direct", "valence_top_at": "Γ", "conduction_bottom_at": "Γ", "least_direct_gap_eV": 1.05, "band_gap_with_spin_orbit_eV": 0.76, "least_direct_gap_with_spin_orbit_eV": 0.76}, "structure": {"cell": {"a": 7.952, "b": 13.764, "c": 7.976, "beta": 109.63}, "sites": [["Mg", "4a", 0, 0.0832, 0], ["Hg", "4a", 0.0017, 0.4171, 1.0021], ["Hg", "4a", 0.0029, 0.2491, 0.504], ["Te", "4a", 0.3723, 0.0841, 0.1258], ["Te", "4a", 0.3799, 0.252, 0.6274], ["Te", "4a", 0.3798, 0.4196, 0.1303]], "relaxed_in": "r²SCAN+rVV10", "starting_structure": "a calculated one from the Open Quantum Materials Database"}, "ground_state": {"method": "r²SCAN+rVV10", "program": "dft", "energy_above_hull_meV_per_atom": 13, "band_gap_eV": 0.67, "band_gap_with_spin_orbit_eV": 0.43, "magnetic_order": "none"}, "run_times": {"this_property": ["HSE06 single point with band energies (12 atoms, 36 k-points, bands at 1 k-point): 2.7 min on 32 vCPUs (Intel Xeon).", "HSE06 single point with band energies, 2 runs (12 atoms, bands at 1 k-point): 22 s (12 k-points) and 38 s (3×3×3 k-mesh) on 16 vCPUs (AMD EPYC).", "HSE06+SOC single point (12 atoms, 3×3×3 k-mesh): 1.9 min on 32 vCPUs (AMD EPYC).", "Together these used 2.8 vCPU-hours."]}}